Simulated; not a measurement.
{"reaction": "Pd(MeCp)(allyl) → Pd(allyl) + MeCp", "what": "Loss of MeCp from (allyl)(methylcyclopentadienyl)palladium as a radical, in the gas", "ligands": {"MeCp": "methylcyclopentadienyl", "allyl": "allyl"}, "about": "Each species is calculated as one uncharged molecule in vacuum, in its lowest form found, whatever its form in a real solid, liquid or vapour. Molecules are chosen to fill series, and some have never been made.", "series": ["Loss of MeCp from M(MeCp)(allyl) as a radical, in the gas", "Loss of X from Pd(allyl)X as a radical, in the gas"], "method": {"program": "The DFT code, in Gaussian basis sets, with all electrons and scalar relativity (X2C).", "structures": "Shapes, conformers and spins were searched with the learned potential OrbMol-v2. The lowest few of each spin were then relaxed in PBE0-D3(BJ), which also gave the harmonic vibrations. That used x2c-TZVPPall on C and H, and the energies' basis on other atoms.", "energies": "Single points on those structures, each with a search for lower electronic states, in x2c-TZVPPall (quadruple zeta from K on) with added diffuse functions, and with no counterpoise correction. Open shells are unrestricted, and so is a singlet where that lowers it. Each species has the spin that is lowest in ωB97M-V, which is the main method. ωB97M(2) is a double hybrid. Its second-order term can fail badly for a partly filled d shell, above all in the first row.", "CCSD(T)": "On restricted Hartree–Fock orbitals, in x2c-TZVPPall, plus MP2's change on going to x2c-QZVPPall with added diffuse functions. Hf to Hg instead have cc-pwCVTZ-PP and cc-pwCVQZ-PP, with core potentials. The valence is correlated, with any shells just under it, and the rest is frozen. It isn't extrapolated to a complete basis.", "thermal_terms": "An ideal gas at 1 bar, of rigid rotors with PBE0-D3(BJ)'s unscaled harmonic vibrations. The entropy of modes under about 100 cm⁻¹ is damped by Grimme's formula. Only one conformer counts, so entropies and free energies of floppy molecules are rough. All the methods share these terms, and the spin–orbit shift.", "charges_and_bond_orders": "Intrinsic charges and spin populations come from the DFT code's own form of intrinsic atomic orbitals, and bond orders are Wiberg–Mayer indices in similar orbitals.", "spin_orbit_coupling": "Its shift is that of self-consistent two-component PBE0, in a triple-zeta basis with spin–orbit core potentials on heavy atoms. A light degenerate radical has its first-order lowering instead, and a free F, Cl or Br atom has its hydride's shift plus that lowering (an atom's from the DFT code's built-in PBE atom)."}, "check_against_measurements": "This reaction counts as unchecked, as the check had too few cases like it. On 30 measured transition metals' bond enthalpies (nearly all to F, Cl or methyl, and none of them to Zr or Hf), ωB97M-V is off by a mean of 18 kJ/mol (4.8%), and passes the marks that were set beforehand.", "check_of_the_search": "Of 139 random reactions that were searched again, with 2.5 times the effort and other random starts, 0 of 263 species and 2 of 32 saddles came out over 4 kJ/mol lower. The largest fall in a barrier was 41 kJ/mol (13%). The reaction enthalpies moved by a mean of 0.1 kJ/mol (0.04%). That leaves out 1 whose repeat hadn't ended.", "doubts": ["Some of these results are doubtful; see the notes after them."], "products_less_reactants": {"enthalpy_at_298_K_kJ_per_mol": {"ωB97M-V": 292.5, "PBE0-D3(BJ)": 297.0, "r²SCAN-D4": 308.9, "ωB97M(2)": 340.7, "CCSD(T)": 341.0}, "agreement": "The 5 values agree on its sign. They span 49 kJ/mol, or 17% of ωB97M-V's.", "its_parts_kJ_per_mol": {"ωB97M-V electronic energy": 306.5, "spin–orbit shift": 0.2, "PBE0-D3(BJ) zero-point energy": -17.1, "heating to 298 K": 2.9}, "PBE0-D3(BJ)_entropy_at_298_K_J_per_mol_K": 208, "ωB97M-V_Gibbs_energy_at_1_bar_kJ_per_mol": {"298 K": 230, "500 K": 188, "700 K": 145}, "D3(BJ)_dispersion's_part_of_PBE0's_value_kJ_per_mol": 16.5}, "the_broken_bond_in_PBE0-D3(BJ)": {"ligand": "MeCp", "binds": "by 5 of its 5 possible donor atoms", "distances_Å": {"Pd–C": [2.262, 2.287, 2.288, 2.385, 2.407]}, "sum_of_those_bonds'_orders": 0.74, "ligand's_intrinsic_charge_e": -0.49, "ligand's_Bader_charge_e": -0.28, "electronic_energy_to_part_the_unrelaxed_fragments_kJ_per_mol": 338, "their_relaxation_afterwards_kJ_per_mol": {"the rest": -14, "the ligand": -12}}, "ceilings_on_the_rate": {"method": "A rough ceiling, as no path was searched: the equilibrium constant, times the rate at which the two products would rejoin if every collision of hard spheres 5 Å across did so, and at most kT/h. A barrier to rejoining, a change of spin or the need to line up makes the real rate lower, perhaps by powers of ten. It's the forward rate alone, in the high-pressure limit, so a small molecule at a reactor's pressure can be far slower, and a surface far faster. The rates aren't checked against measurements, and an error of 10 kJ/mol changes one 8-fold at 300 °C. The methods share their entropies, whose error can be tenfold too, and isn't in the spread.", "200 °C": {"log10_of_the_rate_per_s": {"ωB97M-V": -11.6, "PBE0-D3(BJ)": -12.1, "r²SCAN-D4": -13.4, "ωB97M(2)": -16.9, "CCSD(T)": -17.0}, "spread_across_methods_in_powers_of_ten": 5.4, "in_ωB97M-V": {"set_by": "the products' parting", "ΔH_kJ_per_mol": 292, "log10_of_the_prefactor_of_exp(−ΔH/RT)_per_s": 20.6}}, "300 °C": {"log10_of_the_rate_per_s": {"ωB97M-V": -6.0, "PBE0-D3(BJ)": -6.4, "r²SCAN-D4": -7.5, "ωB97M(2)": -10.4, "CCSD(T)": -10.4}, "spread_across_methods_in_powers_of_ten": 4.4, "in_ωB97M-V": {"set_by": "the products' parting", "ΔH_kJ_per_mol": 291, "log10_of_the_prefactor_of_exp(−ΔH/RT)_per_s": 20.5}}, "400 °C": {"log10_of_the_rate_per_s": {"ωB97M-V": -2.0, "PBE0-D3(BJ)": -2.4, "r²SCAN-D4": -3.3, "ωB97M(2)": -5.8, "CCSD(T)": -5.8}, "spread_across_methods_in_powers_of_ten": 3.8, "in_ωB97M-V": {"set_by": "the products' parting", "ΔH_kJ_per_mol": 290, "log10_of_the_prefactor_of_exp(−ΔH/RT)_per_s": 20.5}}}, "species": [{"species": "Pd(MeCp)(allyl)", "name": "(allyl)(methylcyclopentadienyl)palladium", "formula": "C9H12Pd", "spin": "singlet", "spins_tried": ["singlet", "triplet"], "starts_relaxed": {"by the learned potential": 38, "by DFT, until clearly higher": 5}, "in_PBE0-D3(BJ)": {"bonds_to_the_centre": [{"ligand": "MeCp", "count": 1, "binds": "by 5 of its 5 possible donor atoms", "distances_Å": {"Pd–C": [2.262, 2.287, 2.288, 2.385, 2.407]}, "sum_of_those_bonds'_orders": 0.74, "ligand's_intrinsic_charge_e": -0.49}, {"ligand": "allyl", "count": 1, "binds": "by 3 of its 3 possible donor atoms", "distances_Å": {"Pd–C": [2.066, 2.117, 2.122]}, "sum_of_those_bonds'_orders": 1.32, "ligand's_intrinsic_charge_e": -0.22}], "angles_degrees": {"MeCp–Pd–allyl": [175]}, "centre's_charge_e": {"intrinsic": 0.71, "Bader": 0.36}, "dipole_moment_D": 0.93, "highest_filled_level_eV": -5.39, "orbital_gap_eV": 4.35, "zero_point_energy_kJ_per_mol": 477.4, "entropy_at_298_K_J_per_mol_K": 428, "strongest_harmonic_infrared_bands_[cm⁻¹,km/mol]": [[568, 20], [792, 73], [1401, 28], [3042, 37], [3139, 26]], "atoms_Å": "Pd 0.000 0.000 0.000; C 1.098 -1.015 1.731; C 0.460 -2.025 0.960; C 1.136 -3.163 0.272; C -0.958 -1.887 1.147; C -1.189 -0.755 1.925; C 0.086 -0.179 2.254; H 2.163 -0.888 1.848; H 0.569 -3.496 -0.598; H 1.233 -4.017 0.949; H 2.137 -2.887 -0.060; H -1.706 -2.533 0.712; H -2.150 -0.357 2.212; H 0.240 0.690 2.875; C -0.152 1.983 -0.741; C -0.513 1.028 -1.717; C 0.468 0.072 -2.063; H -0.915 2.626 -0.320; H 0.858 2.379 -0.719; H -1.545 0.906 -2.025; H 1.512 0.364 -2.117; H 0.189 -0.776 -2.675"}}, {"species": "Pd(allyl)", "name": "(allyl)palladium", "formula": "C3H5Pd", "spin": "doublet", "⟨S²⟩_in_ωB97M-V": 0.76, "spins_tried": ["doublet", "quartet"], "starts_relaxed": {"by the learned potential": 30, "by DFT, until clearly higher": 2}, "in_PBE0-D3(BJ)": {"bonds_to_the_centre": [{"ligand": "allyl", "count": 1, "binds": "by 3 of its 3 possible donor atoms", "distances_Å": {"Pd–C": [2.092, 2.245, 2.246]}, "sum_of_those_bonds'_orders": 1.2, "ligand's_intrinsic_charge_e": -0.33}], "centre's_charge_e": {"intrinsic": 0.33, "Bader": 0.16}, "centre's_intrinsic_spin_population": 0.34, "dipole_moment_D": 1.09, "highest_filled_level_eV": -4.54, "orbital_gap_eV": 2.78, "zero_point_energy_kJ_per_mol": 179.2, "entropy_at_298_K_J_per_mol_K": 316, "strongest_harmonic_infrared_bands_[cm⁻¹,km/mol]": [[786, 59], [823, 38], [1216, 31], [1517, 43], [3148, 14]], "atoms_Å": "Pd 0.000 0.000 0.000; C 0.575 1.596 1.469; C 1.636 1.114 0.678; C 1.698 1.282 -0.720; H -0.024 2.436 1.134; H 0.559 1.385 2.530; H 2.391 0.494 1.154; H 1.170 2.099 -1.199; H 2.512 0.840 -1.277"}}, {"species": "MeCp", "name": "methylcyclopentadienyl radical", "formula": "C6H7", "smiles": "CC1=CC=C[CH]1", "spin": "doublet", "⟨S²⟩_in_ωB97M-V": 0.765}], "notes_on_the_results": {"doubts": ["ωB97M-V's reaction energy is 49 kJ/mol below CCSD(T)'s 355 (both electronic), so the main value is unsure."]}, "run_times": ["search over shapes, conformers and spins, with the learned potential OrbMol-v2, 3 runs (9 to 22 atoms): 19 to 127 s each on 4 vCPUs (AMD EPYC, Intel Xeon).", "PBE0-D3(BJ) relaxations and vibrations, in the DFT code (22 atoms): 797 s on 8 vCPUs (AMD EPYC).", "single points in four functionals, with PBE0's charges and bond orders, in the DFT code (22 atoms): 282 s on 8 vCPUs (AMD EPYC).", "PBE0-D3(BJ) relaxations and vibrations, in the DFT code, 2 runs (9 to 13 atoms): 57 to 248 s each on 4 vCPUs (AMD EPYC).", "single points in four functionals, with PBE0's charges and bond orders, in the DFT code, 2 runs (9 to 13 atoms): 67 to 230 s each on 4 vCPUs (AMD EPYC).", "PBE0 single points without and with spin–orbit coupling, in the DFT code (22 atoms): 37 s on 8 vCPUs (Intel Xeon).", "CCSD(T) in a triple-zeta basis, and MP2 in a quadruple-zeta one, in the DFT code (22 atoms): 27 s on one H200.", "PBE0 single points without and with spin–orbit coupling, in the DFT code, 2 runs (9 to 13 atoms): 19 to 67 s each on 4 vCPUs (AMD EPYC).", "CCSD(T) in a triple-zeta basis, and MP2 in a quadruple-zeta one, in the DFT code (9 atoms): 309 s on 8 vCPUs (AMD EPYC).", "CCSD(T) in a triple-zeta basis, and MP2 in a quadruple-zeta one, in the DFT code (13 atoms): 118 s on 16 vCPUs (AMD EPYC).", "PBE0-D3(BJ) single points of the two unrelaxed fragments, in the DFT code (9 atoms): 16 s on 8 vCPUs (AMD EPYC)."]}